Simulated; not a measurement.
{"formula": "YNi2B2C", "space_group": "I4/mmm", "property": "relaxed structure and ground state", "method": {"name": "r²SCAN+D4", "program": "dft", "in_general": "The crystal is relaxed with density functional theory in a plane-wave PAW code, using r²SCAN+D4, with spin. That is r²SCAN, a meta-GGA functional, with the D4 correction for dispersion forces. DFT starts from a learned potential's guess (PET-MAD or PET-OMat) where that lies near the starting structure, and from the starting structure too where the guess goes far. A few collinear magnetic orders are tried wherever a moment survives, and the relaxation keeps the starting symmetry unless such an order lowers it. All this is at 0 K, for perfectly ordered crystals, without zero-point energy, spin–orbit coupling or a Hubbard U. D4 adds an attraction between pairs of atoms, whose strength goes by their elements, their numbers of neighbours and their estimated charges, and a term for triples. For many elements the pairs' strength can change abruptly with the number of neighbours, which put steps of up to 40 meV per atom in the energies of their measured crystals as we scaled the cells. Such steps turned up with Be, Na, Mg, K, Ca, Cr, Mn, Fe, Co, Ni, Rb, Sr, Tc, Ru, Pd, In, Sn, Cs, Ba, Eu, Re, Os, Tl and Pb, though seldom with some of them. Smaller ones, of up to about 7 meV per atom, also turned up with some of the other elements, most often Mo and W."}, "notes": ["The dispersion term of r²SCAN+D4 can change abruptly with an atom's number of neighbours. As we scaled measured crystals' cells, this put steps of up to 12 meV per atom in the energies of some with Ni. We didn't check this crystal or its elements' references for such a step. One could make its cell and energy wrong."], "values": {"volume_Å3_per_atom": 10.64, "density_g_per_cm3": 6.24, "formation_energy_eV_per_atom": -0.578, "band_gap_eV": 0.0, "magnetic_order": "none"}, "structure": {"cell": {"a": 3.508, "c": 10.374}, "sites": [["Y", "2a", 0, 0, 0], ["Ni", "4d", 0, 0.5, 0.25], ["B", "4e", 0, 0, 0.3563], ["C", "2b", 0, 0, 0.5]], "relaxed_in": "r²SCAN+D4", "starting_structure": "a calculated one from the Materials Project", "before_relaxation": {"space_group": "I4/mmm", "cell": {"a": 3.549, "c": 10.373}, "sites": [["Y", "2a", 0, 0, 0], ["Ni", "4d", 0, 0.5, 0.25], ["B", "4e", 0, 0, 0.3561], ["C", "2b", 0, 0, 0.5]]}}, "notes_on_the_results": {"notes": ["Relaxed YNi₂B₂C: space group I4/mmm, 6 atoms in the primitive cell, 10.64 Å³ per atom, 6.24 g/cm³", "Neighbours: Y has 4 C at 2.48 Å, 8 B at 2.89 Å, 8 Ni at 3.13 Å and 4 Y at 3.51 Å. Ni has 4 B at 2.07 Å, 4 Ni at 2.48 Å and 4 Y at 3.13 Å [NiB₄ tetrahedron, angles 106 to 116°]. B has 1 C at 1.49 Å and 4 Ni at 2.07 Å. C has 2 B at 1.49 Å (180° apart) and 4 Y at 2.48 Å.", "Formation energy: −0.578 eV per atom, from hcp Y (space group P6_3/mmc, ferromagnetic in r²SCAN+D4, unlike the real metal; the moments lower it by about 40 meV per atom), ferromagnetic fcc Ni (space group Fm-3m), α-rhombohedral B (space group R-3m) and graphite (space group P6_3/mmc).", "Magnetism: no moments. No lower state came from starting with parallel or opposed spins.", "Band gap (r²SCAN+D4): none, so it is a metal. The density of states at the Fermi level, averaged over about 0.1 eV, is 0.54 per eV per atom."]}, "run_times": {"this_calculation": ["r²SCAN+D4 single point, 11 runs: from 3 s (6 atoms, 512 k-points, light settings) to 35 s (6 atoms, 512 k-points, spin-polarised, light settings) on 4 vCPUs, summing to 2.8 min.", "r²SCAN+D4 relaxation (6 atoms, 576 k-points, 8 steps): 22 s on 4 vCPUs (AMD EPYC).", "r²SCAN+D4 single point with band energies (6 atoms, 800 k-points, bands at 278 k-points): 15 s on 4 vCPUs (Intel Xeon).", "Together these used 14 vCPU-minutes."]}}